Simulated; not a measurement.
{"formula": "LaTcO4Cl", "space_group": "C2/m", "property": "refractive index and optical absorption", "method": {"name": "r²SCAN by independent particles, moved to HSE06's gap, without excitons, local fields, phonons or spin–orbit coupling", "program": "dft", "known_error": "We have no test on magnets, and in our tests on 54 other crystals with direct gaps over 1.2 eV, it missed the refractive index measured below the gap by 3% on average."}, "notes": ["The onsets share the error of HSE06's gap. In our one test on a magnet of a 4d or 5d metal HSE06's gap was about 2 eV wider than the measured one, and in 44 magnetic insulators of 3d metals it missed by 0.7 eV on average.", "The remaining notes are on the crystal's structure and ground state.", "r²SCAN can choose the wrong magnetic order, or give one to a crystal that really has none."], "caution": "Some of these results are doubtful; see the notes after them.", "values": {"refractive_index_at_long_wavelengths": 1.96, "electronic_permittivity": 3.83, "refractive_index_at_589_nm": 1.99, "refractive_index_at_589_nm_by_polarisation": {"along b": 1.88, "at 10° from a": 2.02, "at 24° from c": 2.07}, "birefringence_at_long_wavelengths": 0.16, "birefringence_at_589_nm": 0.193, "abbe_number": null, "onset_of_direct_absorption_at_1_per_μm_eV": 1.96, "onset_above_band_gap_eV": 0.14, "onset_of_direct_absorption_at_10_per_μm_eV": 3.79, "direct_absorption_at_589_nm_per_μm": 1.1, "efficiency_of_an_ideal_solar_cell_0.5_μm_thick_by_direct_absorption_percent": 10.9}, "structure": {"cell": {"a": 10.651, "b": 7.426, "c": 7.036, "beta": 103.69}, "sites": [["La", "4i", 0.2195, 0, 0.1104], ["Tc", "4i", 0.3678, 0, 0.7215], ["O", "4i", 0.2828, 0, 0.4807], ["O", "4i", 0.466, 0, 0.2234], ["O", "8j", 0.1901, 0.3234, 0.1431], ["Cl", "4i", 0.0173, 0, 0.7616]], "relaxed_in": "r²SCAN", "starting_structure": "a calculated one from the Alexandria database"}, "ground_state": {"method": "r²SCAN", "program": "dft", "energy_above_hull_meV_per_atom": 29, "magnetic_order": "antiferromagnetic", "kind_of_order_is_decided_in_this_method": false}, "notes_on_the_results": {"notes": ["Every transition is moved up by 1.35 eV, which makes the least direct gap 1.82 eV, as in HSE06. That is also its band gap, to within 0.02 eV.", "The transition across r²SCAN's least direct gap is forbidden or nearly so: its Kane energy 2|p|²/m is under 0.01 eV. No transition at that point up to 3.0 eV higher has a mean Kane energy of 1 eV.", "Some polarisation reaches 1 per μm at 1.88 eV, and each has done so by 2.66 eV. But they don't all reach it at once until 3.76 eV.", "Up to 9 eV, the mean ε₂, smoothed by 0.1 eV, has 7 peaks, of which the lowest in energy and the most prominent are 0.18 at 2.0 eV, 3.7 at 5.4 eV, 4.2 at 7.5 eV and 5.3 at 8.6 eV.", "Light of 589 nm lies above the direct gap, so the index there is the real part of a complex one, which we haven't tested and which can change fast with the wavelength. The mean index doesn't rise from 656 nm to 486, where it is 2.05 and 2.03, so it has no Abbe number.", "Sunlight (AM1.5G) offers 19.3 mA/cm² above the band gap of 1.81 eV, of which a film 500 nm thick on a mirror, with no reflection at its front, absorbs 7.9. With only the radiative loss of a perfect absorber with that gap, a film's efficiency would be 10.9%. That is as uncertain as the absorption near the edge.", "The shift exceeds the gap that it corrects, so the strength of the absorption near the edge is uncertain. Where that absorption is strong, the index is uncertain too, even at long wavelengths. In a magnet one shift for all transitions is crude, and those within an ion's own shell, which colour many such crystals, are missing. r²SCAN misplaces the f levels of La, so the transitions from or to them are unreliable.", "The remaining notes are on the crystal's structure and ground state.", "The magnetic order is undecided, since the lowest states are too close to rank with confidence.", "The gap depends on the order: in r²SCAN and on the same k-points, another state, with a net moment of 1.0 μB per formula unit, has a gap that is 0.17 eV narrower.", "Without a U, the gap in r²SCAN of a compound with moments on an open d shell can be several times too narrow."]}, "run_times": {"this_property": ["HSE06 single point with band energies (28 atoms, 16 k-points, bands at 3 k-points, spin-polarised): 76 s on 16 vCPUs (Intel Xeon).", "r²SCAN single point with independent-particle optics (28 atoms, 98 k-points, 287 bands, k·p interpolation between the k-points, spin-polarised): 92 s on 16 vCPUs (AMD EPYC).", "r²SCAN single point with independent-particle optics (28 atoms, 98 k-points, 1 k-point for the optics, 102 empty bands, spin-polarised): 2.2 min on 16 vCPUs (Intel Xeon).", "Together these used 80 vCPU-minutes."]}}